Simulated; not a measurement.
{"material": "Au(111) on C(001) (diamond structure)", "family": "metal films on covalent crystals", "design": {"metal": "Au(111)", "substrate": "diamond(001)"}, "interface": "Au(111) on C(001) (diamond structure)", "metal_structure": "fcc", "model": "A clean film on a clean face, at 0 K. It is strained to a common cell with at least six of its atoms to a layer, and never to a smaller one or a multiple of that, even where the two lattices match, so it usually meets the face at many different sites. The work of adhesion is the work to part them, or twice the metal's surface energy if that is less. The contact angle follows from it by the Young–Dupré equation.", "method": "r²SCAN+rVV10 with PAW at 450 eV, in the DFT code. The learned potential PET-MAD searched for the face's reconstruction and the film's placing, and DFT relaxed the lowest that it found, with the ceramic's lower half held and the film's outer layers rigid. There is no dipole correction. Each material's crystal and surface energy, and an insulator's band edges, were calculated once beforehand, and aren't among this design's timed runs.", "check_against_measurements": {"summary": "This method failed its check. The work of adhesion was compared with published wetting, mostly read at second hand. Nearly all is of liquid drops, whose works were divided by 0.78, the median ratio of the liquids' measured tensions to the calculated surface energies. On 27 pairs, changes were 0.65 J/m² off, where 0.45 was allowed and predicting none gives 0.61, and the values were 0.7 J/m² too high on average, perhaps because the measured faces were oxidised. Changes of metal on one crystal were 0.44 off, against 0.70, and changes of crystal 0.92, against 0.36. The angle was not scored, and the height and the barrier are unchecked. Only six of the listed crystals were compared, and no film of Sb, Bi or a compound.", "properties": {}}, "work_of_adhesion_J_per_m2": 2.31, "work_to_part_J_per_m2": 2.31, "work_to_part_before_sides_relax_J_per_m2": 3.16, "work_to_part_by_PET_MAD_J_per_m2": 1.39, "given_back_as_sides_relax_J_per_m2": {"film": 0.09, "ceramic": 0.76}, "contact_angle_degrees": 27, "metal_surface_energy_J_per_m2": 1.22, "ceramic_surface_energy_mean_of_both_faces_J_per_m2": 5.57, "first_layer_above_highest_ceramic_atom_angstrom": 2.01, "first_layer_to_nearest_ceramic_atom": {"Au–C": {"least_angstrom": 2.13, "mean_angstrom": 2.18, "film_atoms": 7, "film_atoms_near_the_least": 7, "near_means_within_angstrom": 0.35}}, "in_the_top_angstrom_of_a_cell_of_the_bare_face": "4 C", "area_angstrom2": 50.6, "film_principal_strains": [0.002, -0.0083], "angle_as_laid_between_film_shortest_in_plane_bond_and_face_shortest_repeat_degrees": 29.7, "k_mesh": [5, 3, 1], "electron_barrier_with_HSE06_edges_eV": 4.2, "ceramic_HSE06_gap_on_its_mesh_eV": 5.34, "barrier_range_over_the_middle_atoms_eV": 0.39, "barrier_definition": "The bulk's HSE06 conduction edge, lined up on the electrostatic potential at the slab's middle atoms, less the slab's r²SCAN+rVV10 Fermi level. The range is the span of those atoms' line-ups. That span is between single sites of a thin, relaxed slab, and isn't the mean's error. In 173 test designs the innermost atoms alone moved the mean by at most about 0.25 eV.", "bulk_HSE06_and_r2SCAN_edges_seconds_on_16_CPUs": 7, "structure_relaxed_by_PET_MAD": {"cell_angstrom": [[0.0, 5.032, 0.0], [-10.064, -2.516, 0.0], [0.0, 0.0, 28.046]], "elements": ["C", "C", "C", "C", "C", "C", "C", "C", "C", "C", "C", "C", "C", "C", "C", "C", "C", "C", "C", "C", "C", "C", "C", "C", "C", "C", "C", "C", "C", "C", "C", "C", "C", "C", "C", "C", "C", "C", "C", "C", "C", "C", "C", "C", "C", "C", "C", "C", "C", "C", "C", "C", "C", "C", "C", "C", "C", "C", "C", "C", "C", "C", "C", "C", "C", "C", "C", "C", "C", "C", "C", "C", "C", "C", "C", "C", "C", "C", "C", "C", "Au", "Au", "Au", "Au", "Au", "Au", "Au", "Au", "Au", "Au", "Au", "Au", "Au", "Au", "Au", "Au", "Au", "Au", "Au", "Au", "Au", "Au", "Au", "Au", "Au", "Au", "Au", "Au"], "positions_angstrom": [[-4.344, 1.26, 5.5], [-4.344, 3.776, 5.5], [-9.376, -1.256, 5.5], [-9.376, 1.26, 5.5], [-0.688, 1.26, 5.5], [-0.688, 3.776, 5.5], [-5.72, -1.256, 5.5], [-5.72, 1.26, 5.5], [-3.866, 0.002, 6.179], [-3.866, 2.517, 6.179], [-8.898, 2.517, 6.179], [-8.898, 0.002, 6.179], [-1.166, 0.002, 6.179], [-1.166, 2.518, 6.179], [-6.198, 2.518, 6.179], [-6.198, 0.002, 6.179], [-5.032, 0.001, 7.237], [-5.032, 2.517, 7.237], [-0.0, 0.001, 7.237], [-0.0, 2.517, 7.237], [-2.516, 0.001, 6.983], [-2.516, 2.517, 6.983], [-7.548, 2.517, 6.983], [-7.548, 0.001, 6.983], [-2.516, 1.259, 7.928], [-2.516, 3.775, 7.928], [-7.548, -1.257, 7.928], [-7.548, 1.259, 7.928], [-5.032, 1.259, 8.072], [-5.032, -1.257, 8.072], [-0.0, 1.259, 8.072], [-0.0, 3.775, 8.072], [-3.774, 1.258, 8.896], [-3.774, 3.774, 8.896], [-8.806, -1.258, 8.896], [-8.806, 1.258, 8.896], [-1.258, 1.258, 8.896], [-1.258, 3.774, 8.896], [-6.29, -1.258, 8.896], [-6.29, 1.258, 8.896], [-3.751, -0.0, 9.788], [-3.75, 2.516, 9.781], [-8.783, 2.516, 9.785], [-8.783, 0.0, 9.786], [-1.282, 0.0, 9.786], [-1.282, 2.516, 9.785], [-6.315, 2.516, 9.781], [-6.314, -0.0, 9.787], [-5.033, -0.0, 10.62], [-5.033, 2.516, 10.609], [-0.001, 0.001, 10.619], [-0.0, 2.517, 10.619], [-2.515, -0.0, 10.74], [-2.518, 2.516, 10.733], [-7.547, 2.516, 10.733], [-7.55, 0.0, 10.74], [-2.516, 1.264, 11.667], [-2.516, 3.768, 11.667], [-7.55, -1.264, 11.667], [-7.55, 1.265, 11.666], [-5.033, -1.27, 11.458], [-5.033, 1.27, 11.457], [-0.001, 3.776, 11.465], [-0.001, 1.26, 11.465], [-3.863, 1.269, 12.476], [-3.863, 3.76, 12.477], [-8.898, -1.263, 12.477], [-8.898, 1.265, 12.477], [-1.17, 1.265, 12.478], [-1.169, 3.769, 12.478], [-6.206, -1.271, 12.477], [-6.206, 1.27, 12.476], [-4.294, -0.001, 13.188], [-4.242, 2.514, 13.269], [-9.324, 2.517, 13.266], [-9.238, 0.001, 13.237], [-0.83, 0.001, 13.239], [-0.744, 2.517, 13.267], [-5.827, 2.514, 13.27], [-5.778, -0.0, 13.189], [-8.053, 5.032, 15.158], [-6.447, 2.493, 15.339], [-10.954, 0.005, 15.406], [-9.165, 2.525, 15.404], [-13.676, -0.021, 15.335], [-12.067, 2.513, 15.166], [-15.092, 2.488, 15.326], [-7.871, 1.75, 17.762], [-6.478, 4.29, 17.658], [-10.765, 1.734, 17.757], [-9.343, 4.251, 17.756], [-13.632, 1.775, 17.658], [-12.238, 4.265, 17.764], [-15.086, -0.765, 17.784], [-7.898, 3.435, 20.179], [-6.46, 0.919, 20.179], [-10.774, 3.435, 20.179], [-9.336, 0.919, 20.179], [-13.649, 3.435, 20.179], [-12.211, 0.919, 20.179], [-15.086, 0.919, 20.179], [-7.898, 5.112, 22.546], [-6.46, 2.596, 22.546], [-10.774, 0.08, 22.546], [-9.336, 2.596, 22.546], [-13.649, 0.08, 22.546], [-12.211, 2.596, 22.546], [-15.087, 2.596, 22.546]]}, "structure_relaxed_by_DFT": {"cell_angstrom": [[0.0, 5.032, 0.0], [-10.064, -2.516, 0.0], [0.0, 0.0, 28.046]], "elements": ["C", "C", "C", "C", "C", "C", "C", "C", "C", "C", "C", "C", "C", "C", "C", "C", "C", "C", "C", "C", "C", "C", "C", "C", "C", "C", "C", "C", "C", "C", "C", "C", "C", "C", "C", "C", "C", "C", "C", "C", "C", "C", "C", "C", "C", "C", "C", "C", "C", "C", "C", "C", "C", "C", "C", "C", "C", "C", "C", "C", "C", "C", "C", "C", "C", "C", "C", "C", "C", "C", "C", "C", "C", "C", "C", "C", "C", "C", "C", "C", "Au", "Au", "Au", "Au", "Au", "Au", "Au", "Au", "Au", "Au", "Au", "Au", "Au", "Au", "Au", "Au", "Au", "Au", "Au", "Au", "Au", "Au", "Au", "Au", "Au", "Au", "Au", "Au"], "positions_angstrom": [[-4.344, 1.26, 5.5], [-4.344, 3.776, 5.5], [-9.376, -1.256, 5.5], [-9.376, 1.26, 5.5], [-0.688, 1.26, 5.5], [-0.688, 3.776, 5.5], [-5.72, -1.256, 5.5], [-5.72, 1.26, 5.5], [-3.866, 0.002, 6.179], [-3.866, 2.517, 6.179], [-8.898, 2.517, 6.179], [-8.898, 0.002, 6.179], [-1.166, 0.002, 6.179], [-1.166, 2.518, 6.179], [-6.198, 2.518, 6.179], [-6.198, 0.002, 6.179], [-5.032, 0.001, 7.237], [-5.032, 2.517, 7.237], [-0.0, 0.001, 7.237], [-0.0, 2.517, 7.237], [-2.516, 0.001, 6.983], [-2.516, 2.517, 6.983], [-7.548, 2.517, 6.983], [-7.548, 0.001, 6.983], [-2.516, 1.259, 7.928], [-2.516, 3.775, 7.928], [-7.548, -1.257, 7.928], [-7.548, 1.259, 7.928], [-5.032, 1.259, 8.072], [-5.032, -1.257, 8.072], [-0.0, 1.259, 8.072], [-0.0, 3.775, 8.072], [-3.774, 1.258, 8.896], [-3.774, 3.774, 8.896], [-8.806, -1.258, 8.896], [-8.806, 1.258, 8.896], [-1.258, 1.258, 8.896], [-1.258, 3.774, 8.896], [-6.29, -1.258, 8.896], [-6.29, 1.258, 8.896], [-3.749, -0.0, 9.786], [-3.749, 2.516, 9.781], [-8.782, 2.516, 9.784], [-8.781, 0.0, 9.785], [-1.282, 0.0, 9.785], [-1.282, 2.516, 9.784], [-6.315, 2.516, 9.781], [-6.315, -0.0, 9.786], [-5.032, -0.001, 10.617], [-5.032, 2.515, 10.607], [-0.001, 0.001, 10.616], [0.001, 2.517, 10.616], [-2.514, 0.0, 10.742], [-2.517, 2.516, 10.736], [-7.546, 2.516, 10.736], [-7.55, 0.0, 10.742], [-2.514, 1.264, 11.672], [-2.514, 3.767, 11.672], [-7.549, -1.265, 11.672], [-7.549, 1.265, 11.672], [-5.032, -1.27, 11.456], [-5.032, 1.267, 11.455], [0.0, 3.775, 11.461], [0.0, 1.259, 11.462], [-3.858, 1.268, 12.477], [-3.858, 3.761, 12.477], [-8.894, -1.265, 12.477], [-8.894, 1.267, 12.476], [-1.17, 1.267, 12.478], [-1.17, 3.767, 12.476], [-6.205, -1.271, 12.478], [-6.205, 1.268, 12.477], [-4.288, -0.002, 13.188], [-4.239, 2.514, 13.269], [-9.322, 2.518, 13.26], [-9.243, 0.002, 13.236], [-0.821, 0.002, 13.237], [-0.741, 2.518, 13.259], [-5.822, 2.514, 13.269], [-5.775, -0.001, 13.188], [-8.041, 5.034, 15.134], [-6.465, 2.488, 15.309], [-10.902, 0.008, 15.388], [-9.212, 2.525, 15.388], [-13.652, -0.03, 15.307], [-12.076, 2.516, 15.138], [-15.09, 2.485, 15.29], [-7.869, 1.761, 17.717], [-6.49, 4.315, 17.592], [-10.757, 1.756, 17.704], [-9.363, 4.273, 17.704], [-13.628, 1.798, 17.59], [-12.251, 4.278, 17.716], [-15.092, -0.728, 17.722], [-7.902, 3.441, 20.054], [-6.464, 0.925, 20.054], [-10.777, 3.441, 20.054], [-9.339, 0.925, 20.054], [-13.652, 3.441, 20.054], [-12.215, 0.925, 20.054], [-15.09, 0.925, 20.054], [-7.902, 5.119, 22.421], [-6.464, 2.603, 22.421], [-10.777, 0.087, 22.421], [-9.34, 2.603, 22.421], [-13.652, 0.087, 22.421], [-12.215, 2.603, 22.421], [-15.09, 2.603, 22.421]]}, "run_times": ["search of a film's placings with PET-MAD (108 atoms): 70 s on 16 vCPUs (AMD EPYC).", "r²SCAN+rVV10 relaxation of a slab, 5 runs (28 to 108 atoms): 72 to 312 s each on 16 vCPUs (AMD EPYC).", "r²SCAN+rVV10 levels of a slab (108 atoms): 64 s on 16 vCPUs (AMD EPYC)."]}